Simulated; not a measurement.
{"formula": "Li4MgRh3O8", "space_group": "R-3m", "property": "electric field gradients and quadrupole couplings", "method": {"name": "r²SCAN", "program": "dft", "known_error": "In our tests on 74 crystals, none a known magnet or with a U, 83 quadrupole couplings lay typically 10% from the measured ones, but small ones can be far off, and in four salts with nearly degenerate d orbitals Fe's Mössbauer splittings were mostly 1.6 to 3 times too large."}, "notes": ["The gradients are for atoms at rest. Vzz is the tensor's principal value of largest size. A coupling is the size of eQVzz/h, for the isotope's tabulated quadrupole moment Q (Stone, IAEA, INDC(NDS)-0833, 2021). A site's number counts its element's sites in the structure's order.", "The gradients are those of the magnetic state, whose order, uneven filling of the orbitals or slight distortion can give a site a gradient or an asymmetry that the structure's symmetry forbids. Where it makes a site's atoms differ, the largest is given. An NQR line leaves out the hyperfine field of that order, which would split it.", "The remaining notes are on the crystal's structure and ground state.", "Without a U, r²SCAN can turn an insulating oxide or halide with moments into a metal.", "r²SCAN can give a metal moments that are too large, or that the real one lacks, and can choose the wrong order."], "caution": "The crystal's structure or ground state is in some doubt; see the notes after the results.", "values": {"sites": {"Li1": {"Vzz_1e21_V_per_m2": 0.06, "asymmetry": 0.0, "isotope": "7Li", "quadrupole_coupling_size_MHz": 0.057, "highest_NQR_line_MHz": 0.028}, "Li2": {"Vzz_1e21_V_per_m2": 0.09, "asymmetry": 0.36, "isotope": "7Li", "quadrupole_coupling_size_MHz": 0.086, "highest_NQR_line_MHz": 0.044}, "Mg": {"Vzz_1e21_V_per_m2": 0.4, "asymmetry": 0.0, "Vzz_axis": "along c", "isotope": "25Mg", "quadrupole_coupling_size_MHz": 1.93, "highest_NQR_line_MHz": 0.579}, "Rh": {"Vzz_1e21_V_per_m2": -4.3, "asymmetry": 0.7}, "O1": {"Vzz_1e21_V_per_m2": -2.88, "asymmetry": 0.0, "isotope": "17O", "quadrupole_coupling_size_MHz": 1.79, "highest_NQR_line_MHz": 0.536}, "O2": {"Vzz_1e21_V_per_m2": -7.38, "asymmetry": 0.4, "isotope": "17O", "quadrupole_coupling_size_MHz": 4.57, "highest_NQR_line_MHz": 1.33}}}, "structure": {"cell": {"a": 5.991, "c": 14.259}, "sites": [["Li", "3a", 0, 0, 0], ["Li", "9e", 0.5, 0, 0], ["Mg", "3b", 0, 0, 0.5], ["Rh", "9d", 0.5, 0, 0.5], ["O", "6c", 0, 0, 0.2437], ["O", "18h", 0.1639, 0.8361, 0.0896]], "relaxed_in": "r²SCAN", "starting_structure": "a calculated one from the Alexandria database"}, "ground_state": {"method": "r²SCAN", "program": "dft", "energy_above_hull_meV_per_atom": 0, "magnetic_order": "antiferromagnetic", "kind_of_order_is_decided_in_this_method": false}, "notes_on_the_results": {"notes": ["At Li1, Li2, Rh, O1 and O2, a coarser mesh of k-points may change the gradient by up to a quarter, or by 0.04 × 10²¹ V/m² where it is small.", "The remaining notes are on the crystal's structure and ground state.", "The magnetic order is undecided, since the lowest states are too close to rank with confidence.", "The ground state's Fermi level lies about 0.2 eV below a gap of about 1.7 eV, with 2 holes between them for every 32 atoms."]}, "run_times": {"this_property": ["r²SCAN single point with electric field gradients, 2 runs (32 atoms, spin-polarised): 16 s (196 k-points) and 58 s (392 k-points) on 16 vCPUs."]}}